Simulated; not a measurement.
{"formula": "Cs3La2PuS6", "space_group": "C2/m", "property": "relaxed structure and formation energy", "method": {"name": "r²SCAN+rVV10", "program": "dft", "known_error": "On compounds of Pa to Cm in our tests, with or without rVV10, it missed over 50 measured formation enthalpies by 0.07 to 0.08 eV per atom and 147 volumes by 2.2% on average."}, "notes": ["A learned potential took the relaxation's first steps, and DFT finished it. No distortion of lower symmetry was looked for, except any that an order of spins or orbitals brings, so the crystal may be unstable against one.", "The values with spin–orbit coupling rest on a further run, with no atom moved and the spins started along c. All the others leave it out. With Pa to Cm we haven't tested the coupling's effect on the formation energy against measurement, and it can differ much between functionals and between programs.", "The hull is built from a list of measured and predicted phases of these elements, in the same method. Most of those were relaxed by a learned potential and then loosely by DFT, which in a few left the potential's cell as it was.", "In our tests the cohesive energies of Th to Cm missed by up to 1 eV per atom.", "The density takes Pu's mass number as 244.", "A label such as Cs1 counts that element's sites, in the structure's order.", "Our list of phases has no other structure of this formula, so none was compared.", "A partly filled 5f shell has several states in r²SCAN, and a calculation can end in one that is up to 0.1 eV per atom above the lowest, with another gap and another ranking of the magnetic orders.", "The moments on plutonium are the spins alone, without the orbital moment, which opposes the spin and is usually as large or larger. The real moments on plutonium, and their order, may be quite different, or they may vanish. With five 5f electrons plutonium's real moment is about 1 μB at most, and with six it is zero, so a larger spin here doesn't mean a larger real moment.", "Plutonium has no stable isotope, so this crystal is radioactive.", "With spin–orbit coupling a gap in r²SCAN+rVV10 is usually too narrow, so it needn't be nearer the real one than the gap without.", "r²SCAN+rVV10 can choose the wrong magnetic order, or give one to a crystal that really has none."], "caution": "Some of these results are doubtful; see the notes after them.", "values": {"formation_energy_eV_per_atom": -2.112, "energy_above_hull_meV_per_atom": 3, "cohesive_energy_eV_per_atom": 4.86, "band_gap_eV": 1.02, "gap_is_direct": true, "least_direct_gap_eV": 1.02, "density_g_per_cm3": 4.87, "volume_Å3_per_atom": 31.59, "magnetic_order": "ferromagnetic", "kind_of_order_is_decided_in_this_method": false, "net_moment_μB_per_formula_unit": 5.0, "formation_energy_with_spin_orbit_eV_per_atom": -2.106, "band_gap_with_spin_orbit_eV": 0.84, "dimensions_of_bonding": 3, "is_polar": false, "nearest_neighbours_Å": {"Pu–S": 2.84, "La–S": 2.91, "Cs–S": 3.49}, "neighbours": {"Cs1": "6 S (4 at 3.50 and 2 at 3.55 Å)", "Cs2": "6 S (2 at 3.49, 2 at 3.50 and 2 at 3.54 Å)", "La": "6 S at 2.91 Å [LaS₆ octahedron, angles 83 to 96°]", "Pu": "6 S at 2.84 Å [PuS₆ octahedron, angles 85 to 95°]", "S1": "1 Pu at 2.84 Å, 2 La at 2.91 Å and 3 Cs (2 at 3.50 and 1 at 3.55 Å)", "S2": "1 Pu at 2.84 Å, 2 La at 2.91 Å and 3 Cs (1 at 3.49, 1 at 3.50 and 1 at 3.54 Å)"}, "lowest_mixture_of_other_formulas": [{"formula": "CsLaS2", "space_group": "P6_3/mmc", "share_of_atoms": 0.667, "formation_energy_eV_per_atom": -2.196, "structure_is_by_analogy": true}, {"formula": "CsPuS2", "space_group": "R-3m", "share_of_atoms": 0.333, "formation_energy_eV_per_atom": -1.953, "structure_is_by_analogy": true}], "energy_above_that_mixture_meV_per_atom": 3}, "structure": {"cell": {"a": 7.375, "b": 12.823, "c": 8.389, "beta": 107.11}, "sites": [["Cs", "2a", 0, 0, 0], ["Cs", "4g", 0, 0.3321, 0], ["La", "4h", 0, 0.1666, 0.5], ["Pu", "2d", 0, 0.5, 0.5], ["S", "4i", 0.2369, 0, 0.6881], ["S", "8j", 0.2249, 0.3368, 0.6872]], "relaxed_in": "r²SCAN+rVV10", "before_relaxation": {"source": "a calculated one from the Alexandria database", "space_group": "C2/m", "cell": {"a": 7.455, "b": 12.914, "c": 8.428, "beta": 107.16}, "sites": [["Cs", "2a", 0, 0, 0], ["Cs", "4g", 0, 0.3319, 0], ["La", "4h", 0, 0.1665, 0.5], ["Pu", "2d", 0, 0.5, 0.5], ["S", "4i", 0.2367, 0, 0.6848], ["S", "8j", 0.2238, 0.3375, 0.684]]}}, "notes_on_the_results": {"notes": ["Through its 6 S, La shares edges with 3 La and 3 Pu. Through its 6 S, Pu shares edges with 6 La. That count leaves out Cs.", "The formation energy is relative to bcc Cs, double hcp La, distorted δ-Pu (not its usual form, antiferromagnetic in r²SCAN+rVV10, unlike the real metal) and orthorhombic S₈.", "The magnetic order is undecided, since the lowest states are too close to rank with confidence. The spins lie 7.4 Å or more apart and hardly couple, so they would be paramagnetic at all but the lowest temperatures.", "The band gap is direct, at the zone-boundary point k = (0, 1, 0.5). Both edges of the gap belong to the majority spin. The valence bands are as high at the zone-boundary point k = (0, 1, 0), to within 0.01 eV. r²SCAN puts the filled 5f levels of plutonium too high and the empty ones too low, so the real gap may be much wider than r²SCAN's. Here k is in the reciprocal axes of the conventional cell."]}, "run_times": {"relaxation_and_ground_state": ["The learned potential PET-OMat, first guess at the structure, which DFT may not use (12 atoms): 11 s on 4 vCPUs (Intel Xeon).", "r²SCAN+rVV10 single point, 5 runs (12 atoms, spin-polarised): from 34 s (24 k-points, light settings) to 99 s (3×3×3 k-mesh) on 4 vCPUs (Intel Xeon), summing to 4.3 min.", "r²SCAN+rVV10 single point, 8 runs (spin-polarised): from 29 s (24 atoms, 12 k-points, light settings) to 65 s (12 atoms, 120 k-points) on 16 vCPUs (Intel Xeon), summing to 6.5 min.", "r²SCAN+rVV10 relaxation, 2 runs (spin-polarised): 69 s (12 atoms, 3×3×3 k-mesh, 5 steps) and 2.1 min (24 atoms, 24 k-points, 2 steps) on 16 vCPUs.", "r²SCAN+rVV10 single point with band energies, 3 runs (12 atoms, spin-polarised): from 44 s (3×3×3 k-mesh, bands at 17 k-points) to 97 s (120 k-points, bands at 76 k-points) on 16 vCPUs, summing to 3.9 min.", "r²SCAN+rVV10+SOC single point with band energies, 2 runs (12 atoms, 3×3×3 k-mesh): 3.8 min (bands at 17 k-points) and 5.9 min (with a search for the band edges over many further k-points) on 16 vCPUs.", "Together these used 6.5 vCPU-hours."]}}